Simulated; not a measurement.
{"material": "amorphous SiO₂/largely crystalline HfO₂ with an oxide layer of 50% La and 50% W, at 10.9×10¹⁴ cations/cm²", "family": "thinner and thicker dipole layers between amorphous silica and largely crystalline hafnia", "design": {"dopant": "W", "codopant": "La", "share": 50, "cations": 12}, "added_cations_1e14_per_cm2": {"La": 5.44, "W": 5.44}, "method": "Learned potentials made this structure. NEP89 quenched the two films, and PET-MAD relaxed them, and then, with every mass set to 25 u, melted the middle of the stack at 5000 K, held it at 3200 K for 4.5 ps, cooled it to 1400 K in 9 ps and then to 100 K, and relaxed it. r²SCAN at 500 eV (PAW, Γ point, dipole correction) then relaxed it for up to 12 steps, towards 0.12 eV/Å. Atoms tagged 0 stayed where the potentials put them, and those tagged 2 moved as one body. The undoped stacks' and crystalline oxides' values were calculated beforehand in the DFT code, with the same PAW files. A threshold shift is the vacuum step of a blank, which is the same stack with a layer of HfO₂, less this stack's. The blank's layer has as many cations as this one. What HSE06 adds to the blank is taken from a blank with eight. No cell was tested for whether bonds still join the silica to the hafnia.", "check_against_measurements": "At this dose the method failed its check. With La, Al and Y, mean shifts from the blank were 0.37 V off, where predicting no shift gives 0.29, though the three came out in the measured order. From the stack with no layer, which wasn't the check's zero, they were 0.20 V off. The measured values were interpolated or scaled from other doses, and the other elements and quantities are unchecked at this one. Measured with La alone, in other stacks: −55 mV for each 10¹⁴/cm² (Suarez-Segovia et al., IEEE Electron Device Letters), and −0.35 V from a cap of unknown dose (Sato et al., VLSI Symposium 2008). No measured shift was compared for W.", "limits": "There is no silicon channel, gate metal or fixed charge, and the layer was put at the interface by hand. The potentials have no explicit long-range electrostatics. PET-MAD's energies favour large dipoles more than r²SCAN's do, so it probably exaggerates differences between layers. The slab's free faces can set its gap. The melt's height is fixed by an assumed volume for each oxide, which the added thickness mostly repeats.", "note": "This is one small glass. Its step scatters from glass to glass by 0.6 to 1.2 V, depending on the layer, so only the mean of many is a prediction. A state's shares are as the DFT code divides it among the atoms, and another division would give other shares.", "zero_of_the_shifts": "The blank only adds HfO₂ to HfO₂, which should shift nothing, yet its vacuum step lies 0.41 ± 0.05 V from that of the stack with no layer, for an unknown cause. So the zero of these shifts is unsure by about that much, and those from the blank were mostly more negative than the measured ones.", "threshold_shift_of_all_cells_V": {"mean": -0.725, "standard_error": 0.071, "cells": 125, "mean_from_the_stack_with_no_layer": -0.318}, "r2SCAN": {"vacuum_step_hafnia_less_silica_eV": -0.312, "slab_gap_eV": 2.828, "highest_filled_state_shares": {"O": 0.95, "Si": 0.0, "Hf": 0.05, "La": 0.0, "W": 0.0}, "lowest_empty_state_shares": {"O": 0.36, "Si": 0.0, "Hf": 0.02, "La": 0.02, "W": 0.6}, "threshold_shift_V": -1.733, "largest_force_left_eV_per_angstrom": 0.555, "dopants": {"La": {"effective_coordination_number": 6.18, "oxygen_bond_angstrom": 2.456, "share_of_its_oxygens_on_Si": 0.06, "share_of_its_oxygens_on_Hf": 0.47}, "W": {"effective_coordination_number": 4.32, "oxygen_bond_angstrom": 1.818, "share_of_its_oxygens_on_Si": 0.08, "share_of_its_oxygens_on_Hf": 0.24}}, "Si_O_Si_bridges": 46, "oxygens_on_one_Si": 4, "O_O_bonds": 0}, "structure_from_the_learned_potentials": {"cell_angstrom": [10.5, 10.5, 32.0], "elements": "O O O O Si O O Si O O O Si O O Si O O Si O O O O O O O O O O Si O Si O Si O O Si O Si O O O O Si O Si O O Si O O Si Si Si O O Si O O O O O Si Si O Si Si O Si Si Si O O O O O O O O O O Hf Hf Hf Hf Hf O Hf O O Hf Hf O O O O O O O O Hf O O O Hf Hf O Hf O O Hf Hf O Hf O O Hf O O O O O O Hf O O Hf Hf Hf O O Hf Hf Hf O Hf O O O O O O O O O O La W O O O O O O O O O O W O La O W O La O O O La W O O O W O O O W O O La O O La", "tags": "010000101011000010001100101101100111011101101010101010001111111000110110212121212221211122121222221122121221111222212111122112112111222211111221111111111111111111111111111111111111111", "positions_angstrom": [[1.927, 1.31, 7.711], [7.845, 9.022, 12.728], [3.949, 4.829, 5.94], [0.362, 1.265, 5.59], [1.901, 1.433, 6.078], [4.692, 8.739, 5.456], [6.456, 6.351, 12.374], [2.369, 4.428, 6.07], [2.9, 8.297, 15.965], [0.579, 6.617, 7.514], [0.628, 6.564, 11.86], [4.96, 5.679, 12.64], [9.398, 4.539, 7.291], [5.057, 4.369, 8.14], [8.849, 8.543, 6.136], [2.846, 0.21, 5.564], [0.698, 9.216, 12.122], [0.757, 1.27, 8.827], [10.086, 7.746, 5.414], [2.122, 8.178, 5.935], [9.337, 0.516, 11.713], [8.758, 5.498, 11.686], [7.41, 8.107, 5.503], [7.438, 3.297, 8.516], [4.401, 1.431, 11.966], [5.612, 6.641, 6.749], [4.831, 7.96, 9.64], [2.377, 8.042, 10.498], [5.364, 5.053, 6.71], [0.29, 3.947, 11.928], [3.889, 2.943, 12.333], [6.166, 9.104, 7.574], [8.04, 3.655, 7.039], [2.769, 3.403, 11.282], [0.003, 5.199, 9.627], [8.75, 8.203, 9.319], [9.86, 1.13, 8.023], [0.401, 0.181, 11.499], [3.211, 2.828, 13.827], [0.786, 2.605, 9.74], [2.357, 2.89, 5.516], [8.097, 9.54, 9.976], [7.364, 5.993, 11.038], [6.804, 4.389, 6.228], [1.252, 2.85, 11.271], [1.598, 4.3, 7.525], [4.445, 8.821, 12.133], [5.981, 8.136, 6.266], [6.717, 0.559, 11.599], [1.528, 5.65, 5.315], [5.439, 1.09, 10.74], [9.491, 1.085, 6.436], [6.092, 3.778, 9.236], [8.904, 10.156, 5.984], [3.611, 9.394, 7.762], [0.962, 7.053, 5.996], [5.508, 2.51, 10.009], [10.229, 8.027, 9.95], [7.755, 7.042, 9.877], [0.839, 0.075, 9.922], [6.479, 4.881, 10.319], [8.031, 10.074, 11.516], [3.915, 7.832, 10.991], [8.875, 8.168, 7.71], [4.966, 9.235, 8.653], [0.256, 5.11, 8.029], [3.976, 6.288, 11.525], [10.301, 5.312, 11.237], [3.306, 9.262, 6.162], [0.888, 7.966, 11.079], [5.063, 0.042, 9.601], [8.444, 2.309, 6.216], [2.574, 6.591, 26.623], [2.875, 6.817, 19.15], [2.57, 1.342, 26.626], [6.108, 2.763, 22.759], [6.072, 9.031, 26.682], [2.527, 5.459, 23.008], [4.319, 1.381, 24.672], [0.93, 5.686, 20.98], [9.573, 5.22, 25.151], [4.323, 2.634, 26.256], [0.824, 7.883, 26.253], [9.52, 4.327, 21.18], [7.821, 7.884, 26.253], [0.436, 0.393, 20.75], [0.935, 6.978, 22.609], [9.61, 0.225, 22.988], [7.822, 1.384, 24.671], [0.823, 2.633, 26.254], [0.765, 1.553, 22.443], [2.573, 9.032, 26.685], [9.581, 8.029, 22.717], [0.824, 4.105, 24.865], [0.818, 1.382, 24.67], [2.573, 3.783, 26.683], [9.571, 6.588, 26.624], [7.82, 6.633, 24.669], [4.685, 8.268, 20.886], [0.546, 6.956, 19.303], [6.071, 6.59, 26.623], [9.573, 3.779, 26.677], [2.653, 8.006, 22.694], [2.575, 10.47, 25.156], [9.508, 9.384, 21.151], [6.072, 1.341, 26.626], [6.072, 5.22, 25.152], [9.606, 2.787, 22.646], [0.76, 3.118, 20.756], [7.815, 6.925, 22.632], [4.303, 1.614, 22.569], [7.822, 9.357, 24.866], [6.072, 10.47, 25.156], [9.573, 9.028, 26.677], [6.073, 3.782, 26.68], [7.879, 1.68, 22.51], [4.32, 6.631, 24.666], [7.693, 5.641, 21.042], [6.091, 8.062, 22.98], [2.592, 0.307, 22.827], [6.049, 5.494, 22.999], [4.322, 4.104, 24.866], [4.322, 7.882, 26.253], [7.847, 0.268, 21.058], [5.616, 4.665, 19.169], [7.823, 2.634, 26.254], [6.15, 9.526, 21.48], [6.064, 4.27, 21.362], [4.322, 9.355, 24.867], [2.935, 4.1, 19.081], [2.534, 4.229, 21.344], [4.351, 6.989, 22.531], [9.574, 10.47, 25.154], [0.826, 9.356, 24.867], [2.573, 5.219, 25.153], [7.822, 4.106, 24.864], [6.052, 0.264, 23.076], [9.616, 5.396, 19.154], [4.318, 3.07, 21.052], [9.555, 5.468, 22.906], [4.767, 0.49, 20.883], [9.573, 1.338, 26.626], [0.822, 6.631, 24.669], [2.478, 2.773, 22.706], [3.753, 5.241, 16.818], [7.488, 6.907, 19.013], [3.974, 1.703, 15.089], [4.239, 5.578, 21.025], [5.037, 4.061, 12.471], [1.417, 0.293, 16.47], [6.392, 4.979, 15.781], [10.086, 3.498, 17.181], [10.476, 8.44, 15.616], [0.877, 6.194, 17.347], [1.204, 1.45, 12.105], [6.557, 1.374, 17.538], [1.357, 8.753, 18.333], [5.233, 6.213, 15.863], [8.451, 6.383, 16.906], [2.722, 9.558, 20.587], [7.811, 3.15, 20.906], [1.426, 9.027, 16.546], [0.823, 8.23, 20.947], [0.705, 1.671, 18.559], [9.216, 0.373, 18.073], [6.798, 9.302, 18.613], [7.681, 8.25, 21.054], [5.656, 9.648, 13.803], [3.991, 5.518, 18.65], [6.157, 7.645, 15.17], [9.948, 5.427, 15.09], [4.403, 5.971, 14.142], [7.592, 10.44, 17.496], [5.352, 6.819, 17.674], [3.562, 0.046, 14.717], [2.716, 0.935, 19.115], [9.933, 5.244, 16.856], [7.656, 9.72, 15.847], [5.682, 1.581, 14.744], [4.648, 2.012, 18.929], [3.656, 2.224, 16.742], [9.458, 8.16, 19.324], [8.642, 7.503, 14.689]]}, "structure_after_r2SCAN": {"cell_angstrom": [10.5, 10.5, 32.0], "elements": "O O O O Si O O Si O O O Si O O Si O O Si O O O O O O O O O O Si O Si O Si O O Si O Si O O O O Si O Si O O Si O O Si Si Si O O Si O O O O O Si Si O Si Si O Si Si Si O O O O O O O O O O Hf Hf Hf Hf Hf O Hf O O Hf Hf O O O O O O O O Hf O O O Hf Hf O Hf O O Hf Hf O Hf O O Hf O O O O O O Hf O O Hf Hf Hf O O Hf Hf Hf O Hf O O O O O O O O O O La W O O O O O O O O O O W O La O W O La O O O La W O O O W O O O W O O La O O La", "tags": "010000101011000010001100101101100111011101101010101010001111111000110110212121212221211122121222221122121221111222212111122112112111222211111221111111111111111111111111111111111111111", "positions_angstrom": [[1.927, 1.31, 7.711], [7.803, 9.01, 12.723], [3.949, 4.829, 5.94], [0.362, 1.265, 5.59], [1.901, 1.433, 6.078], [4.692, 8.739, 5.456], [6.455, 6.441, 12.227], [2.369, 4.428, 6.07], [3.865, 8.376, 15.747], [0.579, 6.617, 7.514], [0.604, 6.555, 11.859], [5.022, 5.689, 12.53], [9.398, 4.539, 7.291], [5.057, 4.369, 8.14], [8.849, 8.543, 6.136], [2.846, 0.21, 5.564], [0.781, 9.182, 12.086], [0.757, 1.27, 8.827], [10.086, 7.746, 5.414], [2.122, 8.178, 5.935], [9.381, 0.45, 11.731], [8.757, 5.491, 11.65], [7.41, 8.107, 5.503], [7.438, 3.297, 8.516], [4.407, 1.461, 11.921], [5.612, 6.641, 6.749], [4.824, 7.904, 9.565], [2.346, 7.923, 10.369], [5.364, 5.053, 6.71], [0.272, 3.912, 11.916], [3.949, 2.98, 12.291], [6.166, 9.104, 7.574], [8.04, 3.655, 7.039], [2.764, 3.449, 11.318], [0.022, 5.188, 9.624], [8.744, 8.216, 9.315], [9.86, 1.13, 8.023], [0.439, 0.153, 11.49], [3.43, 2.862, 13.835], [0.82, 2.598, 9.741], [2.357, 2.89, 5.516], [8.083, 9.519, 9.998], [7.388, 5.996, 10.961], [6.804, 4.389, 6.228], [1.272, 2.835, 11.279], [1.598, 4.3, 7.525], [4.35, 8.742, 12.03], [5.981, 8.136, 6.266], [6.797, 0.664, 11.504], [1.528, 5.65, 5.315], [5.464, 1.092, 10.728], [9.491, 1.085, 6.436], [6.085, 3.759, 9.225], [8.904, 10.156, 5.984], [3.611, 9.394, 7.762], [0.962, 7.053, 5.996], [5.452, 2.494, 9.94], [10.219, 8.021, 9.94], [7.776, 7.001, 9.777], [0.857, 0.064, 9.903], [6.501, 4.856, 10.295], [8.013, 10.082, 11.547], [3.876, 7.743, 10.886], [8.875, 8.168, 7.71], [4.966, 9.235, 8.653], [0.256, 5.11, 8.029], [3.955, 6.21, 11.445], [10.305, 5.284, 11.232], [3.306, 9.262, 6.162], [0.894, 7.932, 11.036], [5.055, 0.005, 9.63], [8.444, 2.309, 6.216], [3.268, 6.305, 26.332], [3.474, 6.586, 19.022], [3.264, 1.056, 26.335], [6.799, 2.475, 22.489], [6.765, 8.745, 26.391], [3.228, 5.187, 22.704], [5.013, 1.095, 24.381], [1.54, 5.385, 20.703], [10.266, 4.934, 24.861], [5.016, 2.348, 25.965], [1.517, 7.597, 25.963], [10.21, 4.03, 20.98], [8.514, 7.598, 25.962], [1.143, 0.114, 20.496], [1.621, 6.704, 22.319], [10.306, -0.06, 22.709], [8.515, 1.098, 24.38], [1.516, 2.347, 25.964], [1.467, 1.253, 22.181], [3.266, 8.745, 26.394], [10.284, 7.75, 22.45], [1.517, 3.819, 24.575], [1.512, 1.096, 24.379], [3.266, 3.496, 26.392], [10.264, 6.302, 26.333], [8.513, 6.347, 24.378], [5.38, 7.975, 20.597], [1.205, 6.671, 18.991], [6.764, 6.304, 26.333], [10.266, 3.493, 26.386], [3.341, 7.73, 22.398], [3.268, 10.184, 24.866], [10.216, 9.114, 20.877], [6.765, 1.055, 26.335], [6.766, 4.934, 24.862], [10.297, 2.51, 22.39], [1.44, 2.84, 20.504], [8.509, 6.658, 22.355], [4.996, 1.32, 22.278], [8.515, 9.07, 24.575], [6.766, 10.184, 24.865], [10.266, 8.742, 26.386], [6.766, 3.496, 26.39], [8.564, 1.382, 22.243], [5.014, 6.345, 24.376], [8.426, 5.345, 20.775], [6.788, 7.799, 22.677], [3.286, 0.021, 22.536], [6.716, 5.222, 22.689], [5.015, 3.818, 24.575], [5.015, 7.596, 25.963], [8.56, -0.006, 20.794], [6.298, 4.334, 18.964], [8.516, 2.348, 25.963], [6.851, 9.253, 21.125], [6.78, 3.957, 21.091], [5.016, 9.068, 24.576], [3.592, 3.854, 18.848], [3.19, 3.935, 21.082], [5.052, 6.737, 22.252], [10.267, 10.183, 24.863], [1.52, 9.07, 24.576], [3.266, 4.933, 24.862], [8.515, 3.82, 24.574], [6.744, -0.028, 22.762], [10.277, 5.154, 18.761], [4.995, 2.818, 20.817], [10.243, 5.186, 22.66], [5.465, 0.238, 20.566], [10.266, 1.051, 26.336], [1.515, 6.344, 24.378], [3.154, 2.491, 22.441], [4.287, 5.024, 16.685], [8.177, 6.616, 18.757], [4.146, 1.448, 14.824], [4.907, 5.337, 20.686], [5.122, 4.078, 12.399], [1.808, 0.09, 16.39], [6.698, 4.647, 15.376], [10.762, 3.27, 16.787], [11.362, 8.156, 15.255], [1.546, 5.937, 17.026], [1.247, 1.426, 12.089], [7.153, 1.043, 17.29], [2.061, 8.42, 17.968], [5.641, 5.938, 15.7], [9.035, 6.132, 16.61], [3.4, 9.268, 20.293], [8.507, 2.851, 20.65], [2.178, 8.863, 16.245], [1.486, 7.942, 20.645], [1.374, 1.533, 18.337], [9.798, 0.296, 18.174], [7.372, 9.108, 18.67], [8.411, 7.961, 20.787], [5.478, 9.033, 13.918], [4.673, 5.325, 18.582], [6.704, 7.38, 15.2], [10.548, 5.311, 14.788], [4.642, 6.12, 14.052], [8.262, 10.186, 17.54], [5.939, 6.495, 17.576], [3.368, -0.037, 14.324], [3.362, 0.669, 18.879], [10.577, 5.019, 16.542], [8.56, 9.306, 16.013], [5.813, 0.968, 14.538], [5.25, 1.792, 18.636], [3.977, 1.862, 16.519], [10.142, 7.926, 18.98], [9.177, 7.421, 14.587]]}, "run_times": ["melt and quench of 2 cells with the learned potential PET-MAD, 64 runs (183 atoms): 2,870 to 6,989 s each on 4 vCPUs (AMD EPYC, Intel Xeon).", "r²SCAN relaxation, 127 runs (183 atoms): 169 to 1,057 s each on 16 vCPUs (AMD EPYC, Intel Xeon).", "HSE06 single point, 3 runs (183 atoms): 567 to 1,254 s each on 16 vCPUs (AMD EPYC, Intel Xeon)."]}